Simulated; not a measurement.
{"formula": "C15H12N2O4S", "space_group": "P-1", "property": "electric field gradients and quadrupole couplings", "method": {"name": "r²SCAN+rVV10", "program": "dft", "known_error": "In our tests on 74 crystals, 83 quadrupole couplings of various elements lay typically 10% from the measured ones, and within 25% four times in five, though small ones can be far off."}, "notes": ["The gradients are for atoms at rest. Vzz is the tensor's principal value of largest size. A coupling is the size of eQVzz/h, for the isotope's tabulated quadrupole moment Q (Stone, IAEA, INDC(NDS)-0833, 2021). A site's number counts its element's sites in the structure's order.", "Our tests had no ²H, and no ¹⁴N in a molecule. Where water or a CH₃, NH₃ or NH₄ group turns, a measured coupling is an average, and can be far smaller."], "caution": "Some of these results are doubtful; see the notes after them.", "structure": {"cell": {"a": 7.986, "b": 9.456, "c": 10.066, "alpha": 106.45, "beta": 96.96, "gamma": 113.54}, "sites": [["C", "2i", 0.0096, 0.2613, 0.1263], ["C", "2i", 0.0694, 0.4341, 0.1944], ["C", "2i", 0.0843, 0.2251, 0.0133], ["C", "2i", 0.1357, 0.7843, 0.6924], ["C", "2i", 0.1582, 0.631, 0.6806], ["C", "2i", 0.1915, 0.5299, 0.1329], ["C", "2i", 0.2114, 0.1751, 0.6438], ["C", "2i", 0.2614, 0.8175, 0.2819], ["C", "2i", 0.2762, 0.7069, 0.1665], ["C", "2i", 0.295, 0.0904, 0.4358], ["C", "2i", 0.3091, 0.9852, 0.3121], ["C", "2i", 0.3314, 0.2414, 0.4203], ["C", "2i", 0.3441, 0.3486, 0.6563], ["C", "2i", 0.3708, 0.2306, 0.2885], ["C", "2i", 0.3844, 0.7681, 0.0761], ["H", "2i", 0.0142, 0.7562, 0.6082], ["H", "2i", 0.0674, 0.1061, 0.9464], ["H", "2i", 0.0642, 0.1464, 0.6009], ["H", "2i", 0.179, 0.5783, 0.5765], ["H", "2i", 0.1987, 0.769, 0.359], ["H", "2i", 0.2285, 0.1618, 0.748], ["H", "2i", 0.2636, 0.8792, 0.6844], ["H", "2i", 0.2778, 0.661, 0.7668], ["H", "2i", 0.3095, 0.4368, 0.7278], ["H", "2i", 0.3787, 0.0415, 0.1264], ["H", "2i", 0.4024, 0.3177, 0.2344], ["H", "2i", 0.4914, 0.377, 0.6981], ["O", "2i", 0.0102, 0.4961, 0.3082], ["O", "2i", 0.1097, 0.8548, 0.8307], ["O", "2i", 0.2528, 0.0529, 0.5511], ["O", "2i", 0.3237, 0.3689, 0.52], ["N", "2i", 0.3578, 0.0777, 0.2251], ["N", "2i", 0.4809, 0.8203, 1.0066], ["S", "2i", 0.231, 0.4026, 0.9921]], "relaxed_in": "r²SCAN+rVV10", "starting_structure": "a measured one from the Crystallography Open Database"}, "values": {"sites": {"C1": {"Vzz_1e21_V_per_m2": -2.41, "asymmetry": 0.78}, "C2": {"Vzz_1e21_V_per_m2": 2.45, "asymmetry": 0.7}, "C3": {"Vzz_1e21_V_per_m2": 1.85, "asymmetry": 0.51}, "C4": {"Vzz_1e21_V_per_m2": 4.49, "asymmetry": 0.19}, "C5": {"Vzz_1e21_V_per_m2": 4.63, "asymmetry": 0.19}, "C6": {"Vzz_1e21_V_per_m2": 1.53, "asymmetry": 0.38}, "C7": {"Vzz_1e21_V_per_m2": 4.45, "asymmetry": 0.16}, "C8": {"Vzz_1e21_V_per_m2": 2.72, "asymmetry": 0.25}, "C9": {"Vzz_1e21_V_per_m2": 1.45, "asymmetry": 0.15}, "C10": {"Vzz_1e21_V_per_m2": -2.46, "asymmetry": 0.92}, "C11": {"Vzz_1e21_V_per_m2": 1.93, "asymmetry": 0.42}, "C12": {"Vzz_1e21_V_per_m2": 2.56, "asymmetry": 0.58}, "C13": {"Vzz_1e21_V_per_m2": 4.2, "asymmetry": 0.25}, "C14": {"Vzz_1e21_V_per_m2": -1.94, "asymmetry": 0.29}, "C15": {"Vzz_1e21_V_per_m2": -3.78, "asymmetry": 0.13}, "H1": {"Vzz_1e21_V_per_m2": 2.62, "asymmetry": 0.07, "isotope": "2H", "quadrupole_coupling_size_MHz": 0.181, "highest_NQR_line_MHz": 0.139}, "H2": {"Vzz_1e21_V_per_m2": 2.92, "asymmetry": 0.12, "isotope": "2H", "quadrupole_coupling_size_MHz": 0.202, "highest_NQR_line_MHz": 0.157}, "H3": {"Vzz_1e21_V_per_m2": 2.62, "asymmetry": 0.07, "isotope": "2H", "quadrupole_coupling_size_MHz": 0.181, "highest_NQR_line_MHz": 0.139}, "H4": {"Vzz_1e21_V_per_m2": 2.67, "asymmetry": 0.09, "isotope": "2H", "quadrupole_coupling_size_MHz": 0.184, "highest_NQR_line_MHz": 0.142}, "H5": {"Vzz_1e21_V_per_m2": 2.8, "asymmetry": 0.08, "isotope": "2H", "quadrupole_coupling_size_MHz": 0.194, "highest_NQR_line_MHz": 0.149}, "H6": {"Vzz_1e21_V_per_m2": 2.71, "asymmetry": 0.09, "isotope": "2H", "quadrupole_coupling_size_MHz": 0.188, "highest_NQR_line_MHz": 0.145}, "H7": {"Vzz_1e21_V_per_m2": 2.7, "asymmetry": 0.08, "isotope": "2H", "quadrupole_coupling_size_MHz": 0.187, "highest_NQR_line_MHz": 0.144}, "H8": {"Vzz_1e21_V_per_m2": 2.63, "asymmetry": 0.07, "isotope": "2H", "quadrupole_coupling_size_MHz": 0.182, "highest_NQR_line_MHz": 0.14}, "H9": {"Vzz_1e21_V_per_m2": 2.75, "asymmetry": 0.07, "isotope": "2H", "quadrupole_coupling_size_MHz": 0.19, "highest_NQR_line_MHz": 0.146}, "H10": {"Vzz_1e21_V_per_m2": 3.44, "asymmetry": 0.15, "isotope": "2H", "quadrupole_coupling_size_MHz": 0.238, "highest_NQR_line_MHz": 0.187}, "H11": {"Vzz_1e21_V_per_m2": 2.99, "asymmetry": 0.09, "isotope": "2H", "quadrupole_coupling_size_MHz": 0.206, "highest_NQR_line_MHz": 0.159}, "H12": {"Vzz_1e21_V_per_m2": 2.62, "asymmetry": 0.07, "isotope": "2H", "quadrupole_coupling_size_MHz": 0.181, "highest_NQR_line_MHz": 0.139}, "O1": {"Vzz_1e21_V_per_m2": 16.9, "asymmetry": 0.9, "isotope": "17O", "quadrupole_coupling_size_MHz": 10.5, "highest_NQR_line_MHz": 2.81}, "O2": {"Vzz_1e21_V_per_m2": 17.2, "asymmetry": 0.9, "isotope": "17O", "quadrupole_coupling_size_MHz": 10.7, "highest_NQR_line_MHz": 2.87}, "O3": {"Vzz_1e21_V_per_m2": 16.8, "asymmetry": 0.9, "isotope": "17O", "quadrupole_coupling_size_MHz": 10.4, "highest_NQR_line_MHz": 2.8}, "O4": {"Vzz_1e21_V_per_m2": -17.8, "asymmetry": 0.95, "isotope": "17O", "quadrupole_coupling_size_MHz": 11.0, "highest_NQR_line_MHz": 2.93}, "N1": {"Vzz_1e21_V_per_m2": -6.42, "asymmetry": 0.29, "Vzz_axis": "at 89° to the line to its nearest atom, an H", "isotope": "14N", "quadrupole_coupling_size_MHz": 3.17, "highest_NQR_line_MHz": 2.61}, "N2": {"Vzz_1e21_V_per_m2": -7.35, "asymmetry": 0.39, "Vzz_axis": "towards a neighbouring C", "isotope": "14N", "quadrupole_coupling_size_MHz": 3.63, "highest_NQR_line_MHz": 3.08}, "S": {"Vzz_1e21_V_per_m2": 17.5, "asymmetry": 0.81, "isotope": "33S", "quadrupole_coupling_size_MHz": 29.4, "highest_NQR_line_MHz": 16.2}}}, "ground_state": {"method": "r²SCAN+rVV10", "program": "dft", "energy_above_hull_meV_per_atom": 336, "magnetic_order": "none"}, "notes_on_the_results": {"notes": ["By Löwdin's projections, N1's p orbital along the axis of Vzz holds 1.55 electrons, and the two across it 1.24 each on average; N2's p orbital along the axis of Vzz holds 1.48 electrons, and the two across it 1.14 each on average. These counts move charge from anions to cations, so they compare only between sites with like neighbours, and to about 0.03 electron. In our tests such counts followed large changes of a gradient, but not always those of about 10%.", "Where the asymmetry is near 1, Vzz's sign and axis say little.", "The remaining notes are on the crystal's structure and ground state.", "In our tests on crystals of molecules, so narrow a gap in r²SCAN+rVV10 was typically 25 to 40% narrower than HSE06's, which may itself be too narrow."]}, "run_times": {"this_property": ["r²SCAN+rVV10 single point with electric field gradients (68 atoms, 60 k-points): 23 s on 16 vCPUs (AMD EPYC).", "r²SCAN+rVV10 single point (68 atoms, 60 k-points): 35 s on 16 vCPUs (AMD EPYC).", "Together these used 15 vCPU-minutes."]}}